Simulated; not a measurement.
{"formula": "FeTiRuO6", "space_group": "P-31c", "property": "effective masses", "method": {"name": "r²SCAN+U without spin–orbit coupling or phonons, as the bare bands' conductivity masses, averaged over each edge's carriers at 300 K", "program": "The DFT code and BoltzTraP2 26.3.1", "known_error": "We have no test on magnets, whose masses depend strongly on the functional and the U."}, "notes": ["A carrier's mass is the harmonic mean over directions.", "The distance to the next band is the least at one k-point, among the states within 0.1 eV of the edge.", "A density-of-states mass is that of one band with both spins which would hold as many carriers.", "The moments are held in their order, which a real crystal may have lost at 300 K. Another order, even of nearly the same energy, can halve or double a heavy mass.", "These masses can depend strongly on the U, and with the same U two codes differed by a quarter in one of our tests. Real carriers in such a crystal may hop as small polarons, which are left out.", "Coordinates of k are in the reciprocal axes of the conventional cell.", "The remaining notes are on the crystal's structure and ground state.", "r²SCAN+U can choose the wrong magnetic order, or give one to a crystal that really has none."], "caution": "Some of these results are doubtful; see the notes after them.", "structure": {"cell": {"a": 4.961, "c": 8.775}, "sites": [["Fe", "2b", 0, 0, 0], ["Ti", "2c", "1/3", "2/3", 0.25], ["Ru", "2d", "2/3", "1/3", 0.25], ["O", "12i", -0.0012, 0.3397, 0.1294]], "relaxed_in": "r²SCAN+U (U = 2.5 eV on Fe and 1.4 eV on Ti)", "starting_structure": "a calculated one from the Alexandria database"}, "values": {"electron_mass_mₑ": 2.4, "electron_masses_by_direction_mₑ": {"in the ab plane": 2.6, "along c": 2.1}, "electron_density_of_states_mass_mₑ": 3.8, "effective_density_of_conduction_states_at_300_K_per_cm3": 1.8e+20, "conduction_bottom_at": "M", "distance_to_the_next_conduction_band_of_its_spin_eV": 0.14, "distance_to_the_conduction_bottom_of_the_other_spin_eV": 0.85, "hole_mass_mₑ": 2.7, "hole_masses_by_direction_mₑ": {"in the ab plane": 3.3, "along c": 2.0}, "hole_density_of_states_mass_mₑ": 6.4, "effective_density_of_valence_states_at_300_K_per_cm3": 4e+20, "valence_top_at": "near k = (0.44, −0.22, 0.47)", "distance_to_the_next_valence_band_of_its_spin_eV": 0.0, "distance_to_the_valence_top_of_the_other_spin_eV": 0.62}, "ground_state": {"method": "r²SCAN+U", "program": "dft", "energy_above_hull_meV_per_atom": 46, "magnetic_order": "ferrimagnetic"}, "notes_on_the_results": {"notes": ["The gap of these bands, 0.78 eV, is well under HSE06's, 1.97, but HSE06 can overstate the gaps of such compounds, so either may be the nearer.", "The remaining notes are on the crystal's structure and ground state.", "The crystal has moments on Ru, which has no U, and in our tests on such compounds the gap in r²SCAN+U was typically a third of HSE06's.", "The ground state leaves out spin–orbit coupling, which is strong on Ru, and can change or remove the moments, and with them the order and any gap."]}, "run_times": {"this_property": ["r²SCAN+U single point with band energies, 6 runs (18 atoms, 320 k-points, spin-polarised): from 9 s (bands at 1 k-point) to 58 s (bands at 320 k-points) on 16 vCPUs (AMD EPYC), summing to 3.0 min.", "BoltzTraP2, band interpolation and Boltzmann transport (18 atoms, 8 bands, 420 irreducible k-points): 11 s on 4 vCPUs (Intel Xeon).", "Together these used 49 vCPU-minutes."]}}